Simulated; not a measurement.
{"formula": "GaNpSn2Br8", "space_group": "P2/m", "property": "relaxed structure and formation energy", "method": {"name": "r²SCAN+U (U = 1 eV on Np)", "program": "dft", "known_error": "On 18 oxides and halides of Np and Pu in our tests, each left out of the fit of its elements' energies, it missed measured formation enthalpies by 0.04 eV per atom on average, but, partly against estimated enthalpies, it put some halides 0.05 to 0.27 too low."}, "notes": ["A learned potential took the relaxation's first steps, and DFT finished it. No distortion of lower symmetry was looked for, except any that an order of spins or orbitals brings, so the crystal may be unstable against one.", "The values with spin–orbit coupling rest on a further run, with no atom moved and the spins started along c. All the others leave it out.", "The hull is built from a list of measured and predicted phases of these elements, in the same method. Most of those were relaxed by a learned potential and then loosely by DFT, which in a few left the potential's cell as it was.", "The energies of the metals with a U, and of O₂, F₂ and Cl₂, each have a shift that is fitted to measured formation enthalpies.", "In our tests on halides, partly against estimated enthalpies, the method favoured trivalent Np too much, by up to 0.25 eV per atom, which bears on the energy above the hull.", "A label such as Br1 counts that element's sites, in the structure's order.", "Our list of phases has no other structure of this formula, so none was compared.", "The moments on neptunium are the spins alone, without the orbital moment, which opposes the spin and is usually as large or larger. The real moments on neptunium, and their order, may be quite different, or they may vanish.", "Neptunium has no stable isotope, so this crystal is radioactive.", "The formation energy isn't corrected for spin–orbit coupling.", "In our tests on NpO₂ and PuO₂, the gap in r²SCAN+U was 0.9 to 1.4 eV too narrow (against the measured gaps in McCleskey et al., J. Appl. Phys. 113, 013515, 2013).", "With spin–orbit coupling a gap in r²SCAN+U is usually too narrow, so it needn't be nearer the real one than the gap without.", "r²SCAN+U can choose the wrong magnetic order, or give one to a crystal that really has none."], "caution": "Some of these results are doubtful; see the notes after them.", "values": {"formation_energy_eV_per_atom": -1.118, "energy_above_hull_meV_per_atom": 71, "band_gap_eV": 2.17, "gap_is_direct": false, "least_direct_gap_eV": 2.41, "density_g_per_cm3": 4.54, "volume_Å3_per_atom": 36.09, "magnetic_order": "ferromagnetic", "kind_of_order_is_decided_in_this_method": false, "net_moment_μB_per_formula_unit": 4.0, "band_gap_with_spin_orbit_eV": 2.05, "dimensions_of_bonding": 3, "is_polar": false, "nearest_neighbours_Å": {"Sn–Br": 2.88, "Np–Br": 2.91, "Ga–Br": 3.06}, "neighbours": {"Ga": "6 Br (4 at 3.06 and 2 at 3.15 Å) [GaBr₆ octahedron, angles 82 to 98°]", "Np": "6 Br at 2.91 Å [NpBr₆ octahedron]", "Sn": "6 Br (2 at 2.88, 2 at 3.00 and 2 at 3.15 Å) [SnBr₆ octahedron, angles 84 to 95°]", "Br1": "2 Sn at 2.88 Å and 1 Ga at 3.15 Å", "Br2": "1 Np at 2.91 Å and 2 Sn at 3.15 Å", "Br3": "1 Np at 2.91 Å, 1 Sn at 3.00 Å and 1 Ga at 3.06 Å"}, "lowest_mixture_of_other_formulas": [{"formula": "Ga2SnBr6", "space_group": "R3", "share_of_atoms": 0.375, "formation_energy_eV_per_atom": -0.861, "structure_is_from": "Alexandria"}, {"formula": "NpBr3", "space_group": "P6_3/m", "share_of_atoms": 0.333, "formation_energy_eV_per_atom": -1.975, "structure_is_from": "the Materials Project"}, {"formula": "SnBr2", "space_group": "Pnma", "share_of_atoms": 0.25, "formation_energy_eV_per_atom": -0.831, "structure_is_from": "the Materials Project"}, {"formula": "Sn", "share_of_atoms": 0.042}], "energy_above_that_mixture_meV_per_atom": 71}, "structure": {"cell": {"a": 6.874, "b": 8.858, "c": 7.114, "beta": 91.03}, "sites": [["Ga", "1a", 0, 0, 0], ["Np", "1b", 0, 0.5, 0], ["Sn", "2l", 0.5, 0.2421, 0.5], ["Br", "2m", 0.2688, 0, 0.6466], ["Br", "2n", 0.2404, 0.5, 0.6671], ["Br", "4o", 0.2484, 0.2616, 0.1522]], "relaxed_in": "r²SCAN+U (U = 1 eV on Np)", "before_relaxation": {"source": "a calculated one from the Alexandria database", "space_group": "P2/m", "cell": {"a": 6.932, "b": 8.936, "c": 7.172, "beta": 90.93}, "sites": [["Ga", "1a", 0, 0, 0], ["Np", "1b", 0, 0.5, 0], ["Sn", "2l", 0.5, 0.2433, 0.5], ["Br", "2m", 0.2749, 0, 0.6527], ["Br", "2n", 0.2468, 0.5, 0.6764], ["Br", "4o", 0.2386, 0.2649, 0.1582]]}}, "notes_on_the_results": {"notes": ["The lowest orders that were compared lie within 1 meV per magnetic atom of each other, so in this method the crystal would order only below about 10 K, if at all, unless other pairs of spins couple more strongly.", "Through its 6 Br, Ga shares edges with 2 Np, and corners with 8 Sn. Through its 6 Br, Np shares edges with 2 Ga, and corners with 8 Sn. Through its 6 Br, Sn shares edges with 2 Sn, and corners with 4 Ga and 4 Np.", "The formation energy is relative to α-Ga, Np's fitted energy, grey Sn and solid Br₂.", "The magnetic order is undecided, since the lowest states are too close to rank with confidence.", "The gap depends on the order: in r²SCAN+U and on the same k-points, another state, with opposed spins and no net moment, has a gap that is 0.10 eV wider.", "Occupations of the f shells' natural orbitals, out of 1 for each spin, with U = 1 eV on Np: Np, majority 1.00 × 3, 0.99, 0.04 × 2, 0.01 and minority 0.04, 0.03 × 2, 0.01 × 3, 0.00. These 5f orbitals are found without spin–orbit coupling, which would mix them, so the real states are combinations of them.", "The electrons with a U may settle in several states, and this is the lowest that a search found in this cell.", "The band gap is indirect, from the zone-boundary point k = (0, 0.5, 0) to a point near k = (0.18, 0, −0.06). Both edges of the gap belong to the majority spin. The least direct gap within one spin lies at the zone-boundary point k = (0.5, 0.5, 0). Here k is in the reciprocal axes of the conventional cell."]}, "run_times": {"relaxation_and_ground_state": ["The learned potential PET-OMat, first guess at the structure, which DFT may not use (12 atoms): 14 s on 4 vCPUs (Intel Xeon).", "r²SCAN+U single point, 7 runs (12 atoms, spin-polarised): from 42 s (16 k-points, light settings) to 5.4 min (24 k-points) on 4 vCPUs (Intel Xeon), summing to 11 min.", "r²SCAN+U single point, 7 runs (24 atoms, 12 k-points, spin-polarised, light settings): 13 to 48 s each on 16 vCPUs, summing to 3.3 min.", "r²SCAN+U search for the lowest filling of the orbitals, 2 runs (12 atoms, 8 k-points, spin-polarised, light settings): 55 s to 6.7 min each on 4 vCPUs (Intel Xeon).", "r²SCAN+U relaxation, 3 runs (spin-polarised): from 3.6 min (12 atoms, 24 k-points, 11 steps) to 7.8 min (24 atoms, 48 k-points, 2 steps) on 16 vCPUs (Intel Xeon), summing to 15 min.", "r²SCAN+U single point with band energies, 4 runs (12 atoms, spin-polarised): from 35 s (16 k-points, bands at 16 k-points) to 2.1 min (96 k-points, bands at 30 k-points) on 16 vCPUs (Intel Xeon), summing to 6.2 min.", "r²SCAN+U+SOC single point with band energies, 2 runs (12 atoms, 16 k-points): 2.2 min (bands at 16 k-points) and 11 min (with a search for the band edges over many further k-points) on 16 vCPUs (Intel Xeon).", "Together these used 11 vCPU-hours."]}}